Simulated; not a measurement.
{"formula": "LiI", "space_group": "Fm-3m", "property": "orbital make-up of the electronic states", "method": {"name": "r²SCAN+rVV10, with Löwdin's projections of the states", "program": "our DFT code", "known_error": "In our tests on 61 crystals, our DFT code and VASP agreed within 0.05 eV on a centre and 1 point on a share nine times in ten, but another choice of orbitals often changes a share by 10 to 60% of itself, and typically moves a centre by 0.1 eV, or by 0.3 for an early metal's d and 0.7 for a metal's p."}, "notes": ["Our DFT code projects the states on free atoms' orbitals, made orthogonal by Löwdin's method, and our own script averages over energy, so counts and shares are approximate.", "A shell's centre is the mean energy of the middle 80% of its filled states, over all its element's atoms, and its marks are the means around their 10% and 90% points. Its count includes its share of the bonds, so a formally empty shell has one too.", "Energies are from the valence-band top, and states are counted down to −17 eV. A shell may have gaps between its marks, so its centre is a mean and needn't be a level. Weight in a distant band can pull a mark far out, and the centre too.", "The shares of the highest filled and the lowest empty state are means over any states that are degenerate with them. Those within 0.3 eV can differ, since a flatter band nearby can outweigh that state.", "These states are calculated without spin–orbit coupling, which would split I 5p.", "The remaining notes are on the crystal's structure and ground state.", "The gap of a halide in r²SCAN+rVV10 is typically 25 to 35% too narrow, by our tests.", "With spin–orbit coupling a gap in r²SCAN+rVV10 is usually too narrow, so it needn't be nearer the real one than the gap without."], "caution": "Some of these results are doubtful; see the notes after them.", "values": {"filled_shells": {"I 5p": {"electrons_per_atom": 5.7, "centre_eV": -1.39, "lower_mark_eV": -2.7, "upper_mark_eV": -0.3}}, "shares_within_0.3_eV_of_the_valence_band_top_percent": {"I 5p": 99, "the rest": 1}, "shares_within_0.3_eV_of_the_conduction_band_bottom_percent": {"I 5p": 2, "the rest": 98}, "shares_of_the_highest_filled_state_percent": {"I 5p": 99, "the rest": 1}, "shares_of_the_lowest_empty_state_percent": {"the rest": 100}}, "structure": {"cell": {"a": 5.965}, "sites": [["Li", "4a", 0, 0, 0], ["I", "4b", 0.5, 0.5, 0.5]], "relaxed_in": "r²SCAN+rVV10", "starting_structure": "a measured one from the Crystallography Open Database"}, "ground_state": {"method": "r²SCAN+rVV10", "program": "our DFT code", "energy_above_hull_meV_per_atom": 0, "magnetic_order": "none"}, "notes_on_the_results": {"notes": ["The rest of the states lies in shells that aren't named, such as most elements' outer s, or in no orbital, as between the atoms. At the conduction-band bottom it is so large that the named shells are a poor description. Most metals' empty p shells aren't projected on, so their neighbours' counts and shares take in part of that weight."]}, "run_times": {"this_property": ["Our DFT code, r²SCAN+rVV10 single point with density of states (2 atoms, 7×7×7 k-mesh, 16×16×16 k-mesh for the density of states): 4 s on 4 vCPUs (AMD EPYC)."]}}